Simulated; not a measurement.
{"formula": "EuPdIn", "space_group": "P-62m", "property": "plasma frequency and Fermi velocity", "method": {"name": "r²SCAN", "program": "The DFT code and BoltzTraP2 26.3.1", "known_error": "In our tests on 28 metals, its plasma frequencies missed the measured ones by 13% in the median and were mostly too high, most of all in the magnets Fe and FeSn, at 1.7 and 2.6 times the measured."}, "notes": ["BoltzTraP2 interpolated the bands from 4356 irreducible k-points. The sums over the Fermi surface are at 300 K, without spin–orbit coupling, averaged over magnetic domains. The plasma frequency is Drude's, unscreened. All electrons are taken to have one mean free path λ, which isn't calculated. Correlations that make electrons heavier are left out.", "These are the figures of the magnetic order that is given, and can change much with that order.", "The remaining notes are on the crystal's structure and ground state.", "A real form can lie above another if it is made at high pressure or temperature. DFT can also misrank two forms, as r²SCAN puts rutile above anatase, and hcp Co above bcc.", "r²SCAN puts Eu's filled 4f levels too high, which narrows the gap of a compound of divalent Eu or closes it, and its volume can be 5% too small.", "r²SCAN can choose the wrong magnetic order in a metal."], "caution": "The crystal's structure or ground state is in some doubt; see the notes after the results.", "structure": {"cell": {"a": 7.663, "c": 4.167}, "sites": [["Eu", "3f", 0.4115, 0, 0], ["Pd", "1a", 0, 0, 0], ["Pd", "2d", "1/3", "2/3", 0.5], ["In", "3g", 0.7509, 0, 0.5]], "relaxed_in": "r²SCAN", "starting_structure": "a calculated one from the Materials Project"}, "values": {"plasma_frequency_eV": 2.11, "rms_fermi_velocity_1e5_m_per_s": 2.35, "resistivity_times_mean_free_path_1e-16_ohm_m2": 30.2, "lowest_plasma_frequency_eV": 2.0, "highest_plasma_frequency_eV": 2.3, "resistivity_times_mean_free_path_along_best_axis_1e-16_ohm_m2": 25.9, "resistivity_times_mean_free_path_along_worst_axis_1e-16_ohm_m2": 33.0}, "ground_state": {"method": "r²SCAN", "program": "dft", "energy_above_hull_meV_per_atom": 11, "magnetic_order": "antiferromagnetic", "kind_of_order_is_decided_in_this_method": false}, "notes_on_the_results": {"notes": ["The plasma frequency is 2.00 eV in the ab plane and 2.30 along c, with a root mean square of 2.11. On their own k-mesh, these sums have 0.73 states per eV and atom at the Fermi level.", "The resistivity times λ is 33.0 × 10⁻¹⁶ Ω m² in the ab plane and 25.9 along c, with a harmonic mean of 30.2.", "The remaining notes are on the crystal's structure and ground state.", "The crystal lies 11 meV per atom above another structure of this formula, one from the Materials Project in space group Pnma.", "The magnetic order is undecided, since the lowest states are too close to rank with confidence."]}, "run_times": {"this_property": ["r²SCAN single point with band energies, 29 runs (18 atoms, 294 k-points, spin-polarised): from 65 s (bands at 39 k-points) to 9.2 min (bands at 320 k-points) on 16 vCPUs, summing to 2.2 h.", "BoltzTraP2, band interpolation and Boltzmann transport, 5 runs (18 atoms, 52 bands): from 6 s (39 irreducible k-points) to 32 s (1,560 irreducible k-points) on 4 vCPUs, summing to 66 s.", "BoltzTraP2, band interpolation and Boltzmann transport (18 atoms, 52 bands, 4,356 irreducible k-points): 1.7 min on 32 vCPUs (Intel Xeon).", "Together these used 36 vCPU-hours."]}}